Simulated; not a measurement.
{"formula": "Na3Tl3HgCl8", "space_group": "R-3m", "property": "electric field gradients and quadrupole couplings", "method": {"name": "r²SCAN+rVV10", "program": "dft", "known_error": "These runs use's own PAW data, which differ from the ground state's."}, "notes": ["The gradients are for atoms at rest. Vzz is the tensor's principal value of largest size. A coupling is the size of eQVzz/h, for the isotope's tabulated quadrupole moment Q (Stone, IAEA, INDC(NDS)-0833, 2021). A site's number counts its element's sites in the structure's order.", "Spin–orbit coupling is left out, which can move the gradients at and beside Tl and Hg. In our tests it moved some heavy elements' by next to nothing, and Bi's in Bi₂Se₃ by over half.", "We haven't compared a gradient at Tl and Hg with measurement, so the known error doesn't cover it.", "The remaining notes are on the crystal's structure and ground state.", "Without spin–orbit coupling, the gap in r²SCAN+rVV10 of a halide of Tl or Pb is typically about 10% too narrow."], "values": {"sites": {"Na": {"Vzz_1e21_V_per_m2": 0.21, "asymmetry": 0.07, "isotope": "23Na", "quadrupole_coupling_size_MHz": 0.523, "highest_NQR_line_MHz": 0.262}, "Tl": {"Vzz_1e21_V_per_m2": -8.23, "asymmetry": 0.21}, "Hg": {"Vzz_1e21_V_per_m2": 2.23, "asymmetry": 0.0, "Vzz_axis": "along c", "isotope": "201Hg", "quadrupole_coupling_size_MHz": 20.9, "highest_NQR_line_MHz": 10.4}, "Cl1": {"Vzz_1e21_V_per_m2": 1.39, "asymmetry": 0.0, "isotope": "35Cl", "quadrupole_coupling_size_MHz": 2.74, "highest_NQR_line_MHz": 1.37}, "Cl2": {"Vzz_1e21_V_per_m2": 6.09, "asymmetry": 0.23, "isotope": "35Cl", "quadrupole_coupling_size_MHz": 12.0, "highest_NQR_line_MHz": 6.07}}}, "structure": {"cell": {"a": 8.053, "c": 22.14}, "sites": [["Na", "9d", 0.5, 0, 0.5], ["Tl", "9e", 0.5, 0, 0], ["Hg", "3b", 0, 0, 0.5], ["Cl", "6c", 0, 0, 0.2361], ["Cl", "18h", 0.1612, 0.8388, 0.5677]], "relaxed_in": "r²SCAN+rVV10", "starting_structure": "a calculated one from the Alexandria database"}, "ground_state": {"method": "r²SCAN+rVV10", "program": "dft", "energy_above_hull_meV_per_atom": 43, "magnetic_order": "none"}, "run_times": {"this_property": ["r²SCAN+rVV10 single point with electric field gradients (15 atoms, 100 k-points): 36 s on 4 vCPUs (Intel Xeon)."]}}